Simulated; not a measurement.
{"formula": "SrAlH4I", "space_group": "C2/m", "property": "spin–orbit splittings at the band edges", "method": {"name": "r²SCAN with spin–orbit coupling", "program": "dft", "known_error": "In our tests on 11 semiconductors with no atom heavier than tellurium, r²SCAN's split-off energies were typically 5% under the measured ones (in Carrier and Wei, arXiv:cond-mat/0403409), while its gaps are usually too narrow, and its spin splittings have had only one test against measurement (Sakano et al., arXiv:1205.3005)."}, "notes": ["The bands, and so the gap, were made self-consistent with spin–orbit coupling, with no atom moved.", "The crystal has an inversion, which with time reversal keeps every level twofold, so no band's spins are split.", "Coordinates of k are in the reciprocal axes of the conventional cell.", "The remaining notes are on the crystal's structure and ground state.", "The gap in r²SCAN is typically 20 to 30% too narrow, by our tests."], "values": {"r²SCAN_gap_without_the_coupling_eV": 3.89, "r²SCAN_gap_with_the_coupling_eV": 3.81, "valence_top_at": "near k = (0, 0.08, 0.5)", "conduction_bottom_at": "Γ", "valence_spin_splitting_meV": 0, "valence_spin_splitting_coefficient_α_eV_Å": 0, "conduction_spin_splitting_meV": 0, "conduction_spin_splitting_coefficient_α_eV_Å": 0}, "structure": {"cell": {"a": 12.801, "b": 6.18, "c": 6.507, "beta": 89.72}, "sites": [["Sr", "4i", 0.2193, 0, 0.2711], ["Al", "4i", 0.088, 0, 0.7238], ["H", "4i", 0.0353, 0, 0.3219], ["H", "4i", 0.1106, 0, 0.9647], ["H", "8j", 0.1465, 0.2048, 0.6074], ["I", "4i", 0.3648, 0, 0.8418]], "relaxed_in": "r²SCAN", "starting_structure": "a calculated one from the Alexandria database"}, "ground_state": {"method": "r²SCAN", "program": "dft", "energy_above_hull_meV_per_atom": 34, "magnetic_order": "none"}, "notes_on_the_results": {"notes": ["Without the coupling, neither edge is a threefold level that lies clear of the other bands, so no split-off energy is given."]}, "run_times": {"this_property": ["r²SCAN+SOC single point with band energies (14 atoms, 36 k-points, with a search for the band edges over many further k-points): 22 s on 16 vCPUs (Intel Xeon)."]}}